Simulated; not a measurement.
{"material": "Mg(0001) on WC-ended W₂C(110) (ζ-Fe₂N structure)", "family": "metal films on conducting carbides and nitrides", "design": {"metal": "Mg(0001)", "substrate": "W2C(110):WC"}, "interface": "Mg(0001) on WC-ended W₂C(110) (ζ-Fe₂N structure)", "metal_structure": "hcp", "model": "A clean film on a clean face, at 0 K. It is strained to a common cell with at least six of its atoms to a layer, and never to a smaller one or a multiple of that, even where the two lattices match, so it usually meets the face at many different sites. The work of adhesion is the work to part them, or twice the metal's surface energy if that is less. The contact angle follows from it by the Young–Dupré equation.", "method": "r²SCAN+rVV10 with PAW at 450 eV, in the DFT code. The learned potential PET-MAD searched for the face's reconstruction and the film's placing, and DFT relaxed the lowest that it found, with the ceramic's lower half held and the film's outer layers rigid. There is no dipole correction. Each material's crystal and surface energy, and an insulator's band edges, were calculated once beforehand, and aren't among this design's timed runs.", "check_against_measurements": {"summary": "The work of adhesion was compared with published wetting, mostly read at second hand (Samsonov 1980, Xiao 1996, Nicholas 1998, Frage 2002, and others). Nearly all is of liquid drops, whose works were divided by 0.78, the median ratio of the liquids' measured tensions to the calculated surface energies. Only six pairs on these crystals were scored, too few for a verdict. Changes between Ag, Cu, Co and Ni on TiN were 0.89 J/m² off, against 1.68 for predicting none. The one change of substrate was 2.7 J/m² off, against a single doubtful angle for Co on ZrN, so the least change is supported only for a change of metal. On TiN and TiC, Ag, Cu, Co and Sn came out 0.5 to 1.2 J/m² too high. Pairs that reacted in the laboratory or were disputed were left out, though some are allowed here, such as Co on TiC. The angle was not scored, and the height is unchecked. Those six are all on the rock salt structure. Two that were found later, Cu on Mo₂C and Ag on Ti₂SnC, were missed by 0.1 and 0.2 J/m². The second was calculated to wet fully, so its value is just twice silver's surface energy. The other structures are unchecked, as are films of Sb, Bi and compounds.", "properties": {"work of adhesion": {"bar": "missed, with an error in a change of 1.30 J/m² where at most 0.45 was allowed, on 4 independent changes where 8 were needed", "least_change_taken_as_resolved": "1.5 J/m²"}}}, "known_limit": "The work to part is the strained film's, while the metal's surface energy is the unstrained one. The contact angle, the cap on the work of adhesion and any interface energy therefore mix the two, and may be biased where the strain changes the film's area by over 5%, as it does in this cell. The size of that bias wasn't calculated.", "warnings": ["This face's ending names its highest atoms, or an ionic crystal's highest cation, which needn't make up its whole outer plane."], "caution": "Some of these results are doubtful; see the notes after them.", "work_of_adhesion_J_per_m2": 1.33, "work_to_part_J_per_m2": 2.8, "work_to_part_before_sides_relax_J_per_m2": 3.95, "work_to_part_by_PET_MAD_J_per_m2": 2.71, "given_back_as_sides_relax_J_per_m2": {"film": 0.87, "ceramic": 0.28}, "contact_angle_degrees": 0, "metal_surface_energy_J_per_m2": 0.66, "ceramic_surface_energy_mean_of_both_faces_J_per_m2": 3.34, "first_layer_above_highest_ceramic_atom_angstrom": 1.63, "first_layer_to_nearest_ceramic_atom": {"Mg–W": {"least_angstrom": 2.88, "mean_angstrom": 2.99, "film_atoms": 10, "film_atoms_near_the_least": 10, "near_means_within_angstrom": 0.35}, "Mg–C": {"least_angstrom": 2.15, "mean_angstrom": 2.47, "film_atoms": 10, "film_atoms_near_the_least": 8, "near_means_within_angstrom": 0.35}}, "in_the_top_angstrom_of_a_cell_of_the_bare_face": "2 C and 2 W", "area_angstrom2": 79.8, "film_principal_strains": [-0.0353, -0.0579], "angle_as_laid_between_film_shortest_in_plane_bond_and_face_shortest_repeat_degrees": 30.6, "k_mesh": [5, 2, 1], "crystals": ["W₂C is indexed in Pbcn, with a = 4.710 Å, b = 6.064 Å, c = 5.195 Å, as DFT relaxed it. It started from the Materials Project's entry mp-2034, which PET-MAD relaxed first."], "structure_relaxed_by_PET_MAD": {"cell_angstrom": [[0.0, 5.195, 0.0], [-15.358, 0.0, 0.0], [0.0, 0.0, 31.326]], "elements": ["W", "W", "W", "W", "C", "C", "C", "C", "C", "C", "C", "C", "W", "W", "W", "W", "W", "W", "W", "W", "W", "W", "W", "W", "W", "W", "W", "W", "C", "C", "C", "C", "C", "C", "C", "C", "W", "W", "W", "W", "W", "W", "W", "W", "W", "W", "W", "W", "W", "W", "W", "W", "C", "C", "C", "C", "C", "C", "C", "C", "W", "W", "W", "W", "W", "W", "W", "W", "W", "W", "W", "W", "Mg", "Mg", "Mg", "Mg", "Mg", "Mg", "Mg", "Mg", "Mg", "Mg", "Mg", "Mg", "Mg", "Mg", "Mg", "Mg", "Mg", "Mg", "Mg", "Mg", "Mg", "Mg", "Mg", "Mg", "Mg", "Mg", "Mg", "Mg", "Mg", "Mg", "Mg", "Mg", "Mg", "Mg", "Mg", "Mg", "Mg", "Mg", "Mg", "Mg"], "positions_angstrom": [[-4.642, 2.018, 5.8], [-12.321, 2.018, 5.8], [-0.802, 0.579, 5.801], [-8.481, 0.579, 5.801], [-6.541, 1.214, 5.5], [-14.22, 1.214, 5.5], [-2.702, 1.382, 5.501], [-10.38, 1.382, 5.501], [-4.028, 3.89, 6.342], [-11.707, 3.89, 6.342], [-0.188, 3.902, 6.342], [-7.867, 3.902, 6.342], [-5.946, 4.73, 6.638], [-13.625, 4.73, 6.638], [-2.106, 3.062, 6.638], [-9.785, 3.062, 6.638], [-3.294, 0.368, 7.41], [-10.972, 0.368, 7.41], [-7.132, 2.228, 7.411], [-14.811, 2.228, 7.411], [-4.407, 3.017, 8.35], [-12.086, 3.017, 8.35], [-0.568, 4.775, 8.35], [-8.247, 4.775, 8.35], [-5.637, 0.405, 9.237], [-13.316, 0.405, 9.237], [-1.797, 2.193, 9.237], [-9.476, 2.193, 9.237], [-3.704, 1.272, 9.292], [-11.383, 1.272, 9.292], [-7.544, 1.325, 9.292], [-15.223, 1.325, 9.292], [-1.036, 3.896, 10.202], [-8.715, 3.896, 10.202], [-4.876, 3.896, 10.202], [-12.554, 3.896, 10.202], [-2.965, 4.774, 10.249], [-10.644, 4.774, 10.249], [-6.804, 3.019, 10.249], [-14.483, 3.019, 10.249], [-0.29, 0.425, 11.181], [-7.974, 0.419, 11.178], [-4.134, 2.178, 11.172], [-11.807, 2.177, 11.183], [-1.548, 3.032, 12.07], [-9.236, 3.012, 12.057], [-5.388, 4.774, 12.06], [-13.074, 4.77, 12.06], [-2.712, 0.379, 12.991], [-10.396, 0.339, 12.992], [-6.564, 2.237, 12.985], [-14.215, 2.243, 13.011], [-0.778, 1.298, 13.001], [-8.468, 1.27, 13.002], [-4.63, 1.324, 12.997], [-12.298, 1.31, 13.003], [-4.345, 3.976, 15.739], [-11.993, 3.937, 15.804], [-0.475, 3.873, 15.754], [-8.182, 3.792, 15.761], [-15.316, 4.754, 13.896], [-7.652, 4.725, 13.908], [-3.809, 3.075, 13.879], [-11.463, 3.04, 13.933], [-5.183, 0.447, 14.767], [-12.803, 0.416, 14.78], [-1.298, 2.178, 14.783], [-9.025, 2.128, 14.781], [-6.209, 3.037, 15.67], [-13.882, 3.084, 15.669], [-2.363, 4.748, 15.665], [-10.042, 4.718, 15.713], [-1.973, 5.819, 18.389], [-0.828, 8.41, 17.77], [-4.599, 4.689, 17.796], [-3.565, 7.314, 16.602], [-7.427, 5.616, 16.698], [-5.989, 7.355, 18.412], [-12.367, 4.666, 17.835], [-8.669, 8.155, 17.735], [-14.982, 5.752, 16.663], [-11.311, 7.234, 16.758], [-3.147, 4.928, 20.786], [-1.428, 7.579, 20.68], [-6.356, 4.934, 20.336], [-4.568, 7.543, 20.763], [-9.576, 5.426, 19.067], [-7.905, 7.58, 20.701], [-12.277, 5.215, 20.749], [-10.867, 7.89, 20.248], [0.141, 4.928, 20.37], [-13.736, 7.435, 19.106], [-1.584, 4.188, 23.264], [-0.048, 6.785, 23.264], [-4.655, 4.188, 23.264], [-3.119, 6.785, 23.264], [-7.727, 4.188, 23.264], [-6.191, 6.785, 23.264], [-10.798, 4.188, 23.264], [-9.262, 6.785, 23.264], [-13.87, 4.188, 23.264], [-12.334, 6.785, 23.264], [-3.119, 5.054, 25.826], [-1.584, 7.651, 25.826], [-6.191, 5.054, 25.826], [-4.655, 7.651, 25.826], [-9.262, 5.054, 25.826], [-7.727, 7.651, 25.826], [-12.334, 5.054, 25.826], [-10.798, 7.651, 25.826], [-0.048, 5.054, 25.826], [-13.87, 7.651, 25.826]]}, "structure_relaxed_by_DFT": {"cell_angstrom": [[0.0, 5.195, 0.0], [-15.358, 0.0, 0.0], [0.0, 0.0, 31.326]], "elements": ["W", "W", "W", "W", "C", "C", "C", "C", "C", "C", "C", "C", "W", "W", "W", "W", "W", "W", "W", "W", "W", "W", "W", "W", "W", "W", "W", "W", "C", "C", "C", "C", "C", "C", "C", "C", "W", "W", "W", "W", "W", "W", "W", "W", "W", "W", "W", "W", "W", "W", "W", "W", "C", "C", "C", "C", "C", "C", "C", "C", "W", "W", "W", "W", "W", "W", "W", "W", "W", "W", "W", "W", "Mg", "Mg", "Mg", "Mg", "Mg", "Mg", "Mg", "Mg", "Mg", "Mg", "Mg", "Mg", "Mg", "Mg", "Mg", "Mg", "Mg", "Mg", "Mg", "Mg", "Mg", "Mg", "Mg", "Mg", "Mg", "Mg", "Mg", "Mg", "Mg", "Mg", "Mg", "Mg", "Mg", "Mg", "Mg", "Mg", "Mg", "Mg", "Mg", "Mg"], "positions_angstrom": [[-4.642, 2.018, 5.8], [-12.321, 2.018, 5.8], [-0.802, 0.579, 5.801], [-8.481, 0.579, 5.801], [-6.541, 1.214, 5.5], [-14.22, 1.214, 5.5], [-2.702, 1.382, 5.501], [-10.38, 1.382, 5.501], [-4.028, 3.89, 6.342], [-11.707, 3.89, 6.342], [-0.188, 3.902, 6.342], [-7.867, 3.902, 6.342], [-5.946, 4.73, 6.638], [-13.625, 4.73, 6.638], [-2.106, 3.062, 6.638], [-9.785, 3.062, 6.638], [-3.294, 0.368, 7.41], [-10.972, 0.368, 7.41], [-7.132, 2.228, 7.411], [-14.811, 2.228, 7.411], [-4.407, 3.017, 8.35], [-12.086, 3.017, 8.35], [-0.568, 4.775, 8.35], [-8.247, 4.775, 8.35], [-5.637, 0.405, 9.237], [-13.316, 0.405, 9.237], [-1.797, 2.193, 9.237], [-9.476, 2.193, 9.237], [-3.704, 1.272, 9.292], [-11.383, 1.272, 9.292], [-7.544, 1.325, 9.292], [-15.223, 1.325, 9.292], [-1.036, 3.896, 10.202], [-8.715, 3.896, 10.202], [-4.876, 3.896, 10.202], [-12.554, 3.896, 10.202], [-2.965, 4.774, 10.249], [-10.644, 4.774, 10.249], [-6.804, 3.019, 10.249], [-14.483, 3.019, 10.249], [-0.286, 0.42, 11.159], [-7.966, 0.414, 11.158], [-4.127, 2.181, 11.153], [-11.8, 2.181, 11.164], [-1.576, 3.056, 12.085], [-9.262, 3.032, 12.07], [-5.419, 4.748, 12.075], [-13.099, 4.746, 12.082], [-2.716, 0.403, 13.002], [-10.394, 0.367, 13.002], [-6.563, 2.211, 12.99], [-14.224, 2.21, 13.022], [-0.799, 1.308, 12.975], [-8.484, 1.287, 12.974], [-4.645, 1.31, 12.968], [-12.312, 1.296, 12.975], [-4.306, 3.945, 15.751], [-11.952, 3.889, 15.817], [-0.43, 3.916, 15.758], [-8.15, 3.83, 15.776], [-15.334, 4.729, 13.838], [-7.664, 4.712, 13.855], [-3.825, 3.088, 13.828], [-11.484, 3.059, 13.868], [-5.146, 0.395, 14.739], [-12.754, 0.368, 14.759], [-1.25, 2.225, 14.762], [-8.993, 2.187, 14.75], [-6.196, 3.065, 15.62], [-13.858, 3.108, 15.619], [-2.346, 4.724, 15.616], [-10.026, 4.7, 15.658], [-1.925, 5.842, 18.362], [-0.764, 8.446, 17.772], [-4.539, 4.67, 17.807], [-3.537, 7.278, 16.551], [-7.402, 5.651, 16.668], [-5.979, 7.37, 18.383], [-12.35, 4.617, 17.844], [-8.661, 8.181, 17.741], [-14.933, 5.788, 16.624], [-11.281, 7.192, 16.74], [-3.13, 4.96, 20.765], [-1.427, 7.602, 20.678], [-6.347, 4.949, 20.334], [-4.542, 7.569, 20.722], [-9.565, 5.425, 19.104], [-7.889, 7.597, 20.692], [-12.282, 5.186, 20.749], [-10.86, 7.87, 20.318], [0.122, 4.945, 20.435], [-13.74, 7.426, 19.202], [-1.576, 4.196, 23.226], [-0.041, 6.794, 23.226], [-4.648, 4.196, 23.226], [-3.112, 6.794, 23.226], [-7.72, 4.196, 23.226], [-6.184, 6.794, 23.226], [-10.791, 4.196, 23.226], [-9.255, 6.794, 23.226], [-13.863, 4.196, 23.226], [-12.327, 6.794, 23.226], [-3.112, 5.062, 25.788], [-1.576, 7.66, 25.788], [-6.184, 5.062, 25.788], [-4.648, 7.66, 25.788], [-9.255, 5.062, 25.788], [-7.72, 7.66, 25.788], [-12.327, 5.062, 25.788], [-10.791, 7.66, 25.788], [-0.041, 5.062, 25.788], [-13.862, 7.66, 25.788]]}, "work_of_adhesion_is_capped": "The calculated work to part is larger than the metal's own work of cohesion, so the work of adhesion is the latter. The work to part is the interface's, and a margin of under about 0.1 J/m² doesn't settle which would break first.", "notes_on_the_results": {"warnings": ["The first layer's atoms have moved sideways against one another by 0.9 Å in rms, so that layer has turned or rearranged under the rest of the film, and the results are for that structure. In PET-MAD this placing takes 2.71 J/m² to part, against a median of 2.69 for all 16.", "The first layer has been pulled out of shape. For 1 of its 10 Mg, the nearest atom of the film's other layers is 4.30 Å away, against 3.09 Å as it was laid. Parting the film just behind that layer wasn't calculated.", "In every placing that PET-MAD tried, some atom left its layer, so this interface is not abrupt."]}, "run_times": ["search of a film's placings with PET-MAD (112 atoms): 143 s on 16 vCPUs (AMD EPYC).", "r²SCAN+rVV10 relaxation of a slab, 6 runs (40 to 112 atoms): 26 to 707 s each on 16 vCPUs (AMD EPYC, Intel Xeon)."]}